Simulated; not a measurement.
{"formula": "SrTiF6·2H2O", "space_group": "P2_1/c", "property": "a calculation that gave no result", "of": {"calculation": "Bader's analysis"}, "method": {"name": "Bader's analysis, for the crystal as relaxed in r²SCAN", "program": "dft"}, "notes": ["The remaining notes are on the crystal's structure and ground state.", "In a wide-gap oxide of Ti, V, Nb, Ta, Mo or W, the gap in r²SCAN is typically 0 to 15% below the measured edge of absorption, by our tests."], "structure": {"cell": {"a": 5.995, "b": 9.722, "c": 11.748, "beta": 110.55}, "sites": [["Sr", "4e", 0.2247, 0.1821, 0.0496], ["Ti", "4e", 0.1368, 0.5361, 0.23], ["O", "4e", 0.2047, 0.5852, 0.5906], ["O", "4e", 0.4411, 0.7003, 0.0127], ["H", "4e", 0.226, 0.6018, 0.6753], ["H", "4e", 0.3115, 0.6493, 0.571], ["H", "4e", 0.3245, 0.6509, 0.9456], ["H", "4e", 0.4737, 0.642, 0.0832], ["F", "4e", 0.002, 0.6555, 0.3137], ["F", "4e", 0.0084, 0.6385, 0.0886], ["F", "4e", 0.1443, 0.5673, 0.8131], ["F", "4e", 0.2741, 0.0585, 0.8776], ["F", "4e", 0.2767, 0.0898, 0.6565], ["F", "4e", 0.4128, 0.6474, 0.2689]], "relaxed_in": "r²SCAN", "starting_structure": "a calculated one from the Materials Project"}, "ground_state": {"method": "r²SCAN", "program": "dft", "energy_above_hull_meV_per_atom": 0, "magnetic_order": "none"}, "notes_on_the_results": {"notes": ["The DFT code has no result, since this run didn't finish."]}, "run_times": {"this_calculation": ["r²SCAN single point with Bader charges, stopped by an error, 3 runs (56 atoms, 72 k-points): 2.8 to 6.1 min each on 16 vCPUs (AMD EPYC), summing to 12 min."]}}